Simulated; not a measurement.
{"formula": "Mg2MnCr3S8", "space_group": "R-3m", "property": "phonon spectrum", "method": {"name": "harmonic phonons by finite displacements in r²SCAN", "program": "The DFT code for the forces and phonopy 4.13 for the interpolation, with our own scripts for the force constants and sums", "known_error": "In our tests on crystals that r²SCAN makes magnetic metals, the highest optical frequency at Γ, without any longitudinal shift, was typically 4% from the measured one and at worst 19% (12 crystals), but it gave a stable ferromagnet (hcp Co) a large imaginary mode in two programs."}, "notes": ["The force constants are from frozen waves at 4 distinct wavevectors, on a superlattice that is at least 14 Å across.", "The electrons are smeared by 0.15 eV, which weakens any anomaly that comes from the Fermi surface.", "The sums over the modes are given whether or not the crystal survives to each temperature, and leave out anharmonicity, thermal expansion, the electrons' part and the spins' part.", "The k-points can move a metal's low modes far: in our tests a denser mesh raised one by half in one metal, and made a large imaginary one real in another.", "An instability that the Fermi surface causes between the calculated wavevectors could be missed, as could a weak one to a uniform strain.", "The Debye temperature is that of a Debye spectrum with the same mean frequency, and can lie far from the usual one, which rests on the sound waves.", "The dispersion's lines are in the reciprocal axes of the conventional cell, and run from Γ up to the wave that doubles the primitive cell. A point with * is interpolated, which is least sure for the lowest branches, and can make a real mode imaginary.", "Wavevectors q are in the reciprocal axes of the conventional cell.", "The remaining notes are on the crystal's structure and ground state.", "Without a U, r²SCAN can turn an insulating sulfide or selenide with moments into a metal, as r²SCAN did GaV₄S₈ in our tests, though most such metals had no gap in HSE06 either.", "r²SCAN can give a metal moments that are too large, or that the real one lacks, and can choose the wrong order."], "caution": "The crystal's structure or ground state is in some doubt; see the notes after the results.", "structure": {"cell": {"a": 7.218, "c": 17.668}, "sites": [["Mg", "6c", 0, 0, 0.3758], ["Mn", "3a", 0, 0, 0], ["Cr", "9d", 0.5, 0, 0.5], ["S", "6c", 0, 0, 0.2378], ["S", "18h", 0.1513, 0.8487, 0.0893]], "relaxed_in": "r²SCAN", "starting_structure": "a calculated one from the Materials Project"}, "values": {"has_imaginary_modes": false, "highest_frequency_cm-1": 401, "optical_frequencies_at_gamma_cm-1": [118, 118, 122, 122, 125, 141, 147, 147, 183, 190, 190, 198, 198, 231, 240, 240, 263, 268, 268, 269, 285, 285, 289, 289, 296, 298, 300, 301, 301, 307, 307, 361, 369, 369, 373, 377, 378, 379, 379], "frequencies_at_zone_boundary_cm-1": {"q = (0, 0, 3/2)": [45, 45, 103, 103, 117, 131, 150, 150, 159, 164, 164, 181, 208, 208, 215, 215, 219, 233, 239, 239, 243, 257, 257, 277, 277, 279, 279, 285, 290, 296, 296, 296, 307, 307, 348, 369, 369, 370, 375, 375, 387, 401], "q = (0, 1/2, 1)": [62, 88, 99, 103, 109, 134, 144, 152, 161, 162, 172, 182, 187, 195, 209, 217, 226, 226, 237, 240, 243, 257, 264, 274, 274, 276, 280, 286, 289, 289, 303, 310, 323, 324, 350, 351, 361, 365, 371, 377, 380, 397], "q = (1/2, 0, 1/2)": [67, 68, 93, 98, 111, 147, 148, 152, 154, 158, 173, 180, 188, 190, 214, 223, 223, 237, 241, 245, 245, 258, 265, 266, 276, 279, 282, 283, 290, 297, 300, 305, 313, 318, 352, 368, 368, 368, 373, 381, 386, 387]}, "dispersion_cm-1": {"(ζ, 0, 0)": {"ζ = 0": [0, 0, 0, 118, 118, 122, 122, 125, 141, 147, 147, 183, 190, 190, 198, 198, 231, 240, 240, 263, 268, 268, 269, 285, 285, 289, 289, 296, 298, 300, 301, 301, 307, 307, 361, 369, 369, 373, 377, 378, 379, 379], "ζ = 3/4*": [49, 83, 100, 105, 116, 122, 136, 152, 157, 164, 167, 182, 195, 199, 207, 215, 228, 234, 238, 242, 246, 257, 262, 269, 271, 281, 287, 287, 291, 293, 297, 303, 311, 318, 350, 368, 368, 371, 373, 375, 380, 395], "ζ = 3/2": [62, 88, 99, 103, 109, 134, 144, 152, 161, 162, 172, 182, 187, 195, 209, 217, 226, 226, 237, 240, 243, 257, 264, 274, 274, 276, 280, 286, 289, 289, 303, 310, 323, 324, 350, 351, 361, 365, 371, 377, 380, 397]}, "(ζ, ζ, 0)": {"ζ = 0": [0, 0, 0, 118, 118, 122, 122, 125, 141, 147, 147, 183, 190, 190, 198, 198, 231, 240, 240, 263, 268, 268, 269, 285, 285, 289, 289, 296, 298, 300, 301, 301, 307, 307, 361, 369, 369, 373, 377, 378, 379, 379], "ζ = 1/3*": [72, 89, 105, 106, 108, 133, 150, 150, 155, 159, 177, 182, 188, 194, 213, 221, 225, 228, 231, 236, 248, 252, 258, 272, 275, 279, 282, 285, 292, 298, 300, 302, 319, 325, 350, 360, 367, 368, 370, 374, 384, 392], "ζ = 1/2": [62, 88, 99, 103, 109, 134, 144, 152, 161, 162, 172, 182, 187, 195, 209, 217, 226, 226, 237, 240, 243, 257, 264, 274, 274, 276, 280, 286, 289, 289, 303, 310, 323, 324, 350, 351, 361, 365, 371, 377, 380, 397]}, "(0, 0, ζ)": {"ζ = 0": [0, 0, 0, 118, 118, 122, 122, 125, 141, 147, 147, 183, 190, 190, 198, 198, 231, 240, 240, 263, 268, 268, 269, 285, 285, 289, 289, 296, 298, 300, 301, 301, 307, 307, 361, 369, 369, 373, 377, 378, 379, 379], "ζ = 3/4*": [32, 32, 86, 107, 107, 121, 141, 141, 154, 155, 155, 183, 194, 194, 208, 208, 223, 236, 240, 240, 264, 264, 275, 280, 280, 282, 288, 288, 291, 297, 297, 305, 306, 306, 353, 370, 370, 372, 377, 377, 381, 391], "ζ = 3/2": [45, 45, 103, 103, 117, 131, 150, 150, 159, 164, 164, 181, 208, 208, 215, 215, 219, 233, 239, 239, 243, 257, 257, 277, 277, 279, 279, 285, 290, 296, 296, 296, 307, 307, 348, 369, 369, 370, 375, 375, 387, 401]}}, "density_of_states": {"bin_width_cm-1": 25, "percent_of_modes": [0, 1, 3, 4, 6, 5, 8, 6, 6, 10, 9, 14, 9, 1, 11, 7, 0]}, "mean_frequency_cm-1": 244, "mean_frequency_by_element_cm-1": {"Mg": 261, "Mn": 191, "Cr": 232, "S": 251}, "debye_temperature_of_the_mean_frequency_K": 468, "widest_gap_cm-1": 21, "branch_groups": [{"branches": 34, "range_cm-1": [0, 325], "kinetic_energy_percent": {"S": 55, "Cr": 25, "Mg": 12}}, {"branches": 8, "range_cm-1": [346, 401], "kinetic_energy_percent": {"S": 67, "Mg": 24}}], "zero_point_energy_meV_per_atom": 45.4, "vibrational_free_energy_meV_per_atom": {"50 K": 45, "100 K": 43, "200 K": 32, "298 K": 10, "600 K": -95, "1000 K": -293}, "vibrational_entropy_J_per_K_mol_atoms": {"50 K": 1.4, "100 K": 6.0, "200 K": 16.5, "298 K": 24.7, "600 K": 41.0, "1000 K": 53.5}, "isochoric_heat_capacity_J_per_K_mol_atoms": {"50 K": 3.3, "100 K": 10.7, "200 K": 19.1, "298 K": 22.0, "600 K": 24.2, "1000 K": 24.7}, "isochoric_specific_heat_at_298_K_J_per_g_K": 0.597, "mean_on_site_force_constant_N_per_m": {"Mg": 110, "Mn": 138, "Cr": 189, "S": 134}, "rms_displacement_along_one_axis_at_298_K_Å": {"Mg": 0.097, "Mn": 0.089, "Cr": 0.083, "S": 0.094}, "rms_displacement_along_one_axis_at_0_K_Å": {"Mg": 0.057, "Mn": 0.045, "Cr": 0.042, "S": 0.051}, "rms_displacement_by_axis_at_298_K_Å": {"Mg": {"c": 0.096, "perpendicular to c": 0.097}, "Mn": {"c": 0.083, "perpendicular to c": 0.092}, "Cr": {"c": 0.083, "perpendicular to c": 0.083}, "S": {"c": 0.095, "perpendicular to c": 0.093}}}, "ground_state": {"method": "r²SCAN", "program": "dft", "energy_above_hull_meV_per_atom": 26, "magnetic_order": "ferromagnetic"}, "notes_on_the_results": {"notes": ["The zone's boundary is listed only where a wave doubles the cell. The softest mode there has 55% of its kinetic energy on S and 39% on Cr, and moves the atoms mostly perpendicular to c.", "The forces are those of its calculated ferromagnetic order at 0 K.", "The remaining notes are on the crystal's structure and ground state.", "The Mn ions lie on a symmetry axis and, by a rough count from the net moment, may have their d level partly filled, and no run started from a Jahn–Teller distortion that alternates from ion to ion. So r²SCAN could have missed a gap that needs such a distortion, or an order of the orbitals or charges."]}, "run_times": {"this_property": ["r²SCAN single point, 48 runs (spin-polarised): from 23 s (14 atoms, 8×8×8 k-mesh) to 7.5 min (28 atoms, 256 k-points) on 16 vCPUs, summing to 3.4 h.", "phonopy, phonon spectrum and thermal properties from given force constants (14 atoms): 2 s on 4 vCPUs (AMD EPYC).", "phonopy, phonon density of states from given force constants (14 atoms): 2 s on 4 vCPUs (AMD EPYC).", "phonopy, phonon dispersion from given force constants (14 atoms): 2 s on 4 vCPUs (AMD EPYC).", "Together these used 55 vCPU-hours."]}}